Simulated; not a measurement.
{"formula": "Ca2InGaF8", "space_group": "P2/m", "property": "effective masses", "method": {"name": "r²SCAN without spin–orbit coupling or phonons, as the bare bands' conductivity masses, averaged over each edge's carriers at 300 K", "program": "The DFT code and BoltzTraP2 26.3.1", "known_error": "In our tests against HSE06 with spin–orbit coupling, r²SCAN's mean masses were 8% off for the electrons of 12 semiconductors and 13% off for the holes of nine, which were mostly too light."}, "notes": ["A carrier's mass is the harmonic mean over directions.", "The distance to the next band is the least at one k-point, among the states within 0.1 eV of the edge.", "Coordinates of k are in the reciprocal axes of the conventional cell.", "The remaining notes are on the crystal's structure and ground state.", "The gap of a halide in r²SCAN is typically 25 to 35% too narrow, by our tests."], "caution": "Some of these results are doubtful; see the notes after them.", "values": {"electron_mass_mₑ": 0.84, "electron_masses_by_direction_mₑ": {"at 8° from the normal to the bc plane": 0.5, "at 8° from c": 0.96, "along b": 1.9}, "electron_density_of_states_mass_mₑ": 0.93, "effective_density_of_conduction_states_at_300_K_per_cm3": 2.3e+19, "conduction_bottom_at": "zone-boundary point k = (0.5, 0, 0)", "distance_to_the_next_conduction_band_eV": 1.84, "hole_mass_mₑ": 2.4, "hole_masses_by_direction_mₑ": {"at 3° from c": 1.4, "along b": 2.1, "at 3° from the normal to the bc plane": 15}, "hole_density_of_states_mass_mₑ": 5.0, "effective_density_of_valence_states_at_300_K_per_cm3": 2.8e+20, "valence_top_at": "near k = (0.34, 0.5, −0.44)", "distance_to_the_next_valence_band_eV": "over 3"}, "structure": {"cell": {"a": 4.979, "b": 7.312, "c": 5.076, "beta": 90.31}, "sites": [["Ca", "2i", 0, 0.2562, 0], ["In", "1g", 0.5, 0, 0.5], ["Ga", "1h", 0.5, 0.5, 0.5], ["F", "2m", 0.2212, 0, 0.889], ["F", "2n", 0.237, 0.5, 0.7874], ["F", "4o", 0.2972, 0.3188, 0.3261]], "relaxed_in": "r²SCAN", "starting_structure": "a calculated one from the Alexandria database"}, "ground_state": {"method": "r²SCAN", "program": "dft", "energy_above_hull_meV_per_atom": 103, "magnetic_order": "none"}, "notes_on_the_results": {"notes": ["Holes, whose edge lies at a point near k = (0.34, 0.5, −0.44): 1.42 mₑ at 3° from c, 2.08 along b and 14.7 at 3° from the normal to the bc plane, with a harmonic mean of 2.39. Their density-of-states mass, with all bands and valleys, is 5.04 mₑ. At the edge's own wavevector, the next band lies 3.78 eV lower. Among the states within 0.1 eV of the edge, that vertical distance falls to about 3.54 eV.", "HSE06 puts the valence top at zone-boundary point k = (0.5, 0.5, −0.5), so the holes' masses may differ from these."]}, "run_times": {"this_property": ["r²SCAN single point with band energies, 5 runs (12 atoms, 60 k-points): from 7 s (bands at 258 k-points) to 19 s (bands at 320 k-points) on 16 vCPUs (AMD EPYC), summing to 56 s.", "r²SCAN single point with band energies (12 atoms, 60 k-points, bands at 1 k-point): 9 s on 4 vCPUs (AMD EPYC).", "BoltzTraP2, band interpolation and Boltzmann transport (12 atoms, 2 bands, 577 irreducible k-points): 7 s on 4 vCPUs (AMD EPYC).", "Together these used 16 vCPU-minutes."]}}